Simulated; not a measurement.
{"formula": "AgAsO3", "space_group": "C2/m", "property": "phonon spectrum", "method": {"name": "harmonic phonons by finite displacements in r²SCAN", "program": "Our DFT code for the forces and phonopy 4.13 for the interpolation, with our own scripts for the force constants and sums", "known_error": "In our tests of r²SCAN, 11 of 136 crystals with a measured structure had an imaginary mode, and in 7 crystals whose lowest mode was at 20i to 73i cm⁻¹, VASP's lay within 9 cm⁻¹ of it."}, "notes": ["The force constants are from frozen waves at 6 distinct wavevectors, on a superlattice that is at least 9 Å across.", "The LO–TO splitting is from Born charges and ε∞ found by perturbation theory in our DFT code with r²SCAN.", "The zone's boundary is listed only where a wave doubles the cell.", "The dispersion's lines are in the reciprocal axes of the conventional cell, and run from Γ up to the wave that doubles the primitive cell. A point with * is interpolated, which is least sure for the lowest branches, and can make a real mode imaginary. At ζ = 0 the longitudinal modes have their shift for that direction. On a superlattice under 10 Å across, a low mode with * can be off by half or more, as one was in our test of HfVGe. A mode with * that lies below the lowest calculated one may be the interpolation's own error.", "A negative frequency is an imaginary one.", "Wavevectors q are in the reciprocal axes of the conventional cell. After ≡ comes the shortest equivalent one.", "The remaining notes are on the crystal's structure and ground state.", "r²SCAN puts Cu's and Ag's filled d levels too high, so such a compound's gap is typically 0.8 to 1.5 eV too narrow, and can close."], "caution": "Some of these results are doubtful; see the notes after them.", "structure": {"cell": {"a": 4.998, "b": 8.443, "c": 6.243, "beta": 112.3}, "sites": [["Ag", "4i", 0.2101, 0, 0.4165], ["As", "4g", 0, 0.3299, 0], ["O", "4i", 0.3041, 0, 0.8196], ["O", "8j", 0.2218, 0.3085, 0.8219]], "relaxed_in": "r²SCAN", "starting_structure": "a calculated one from the Open Quantum Materials Database"}, "values": {"has_imaginary_modes": true, "most_imaginary_frequency_cm-1": -19, "most_imaginary_at": "q = (0, 0, 1/2)", "highest_frequency_cm-1": 755, "optical_frequencies_at_gamma_cm-1": [54, 79, 106, 110, 138, 186, 203, 238, 268, 333, 339, 349, 361, 389, 392, 480, 484, 492, 508, 565, 570, 621, 649, 677, 712, 741, 742], "frequencies_at_zone_boundary_cm-1": {"q = (0, 0, 1/2)": [-19, 52, 57, 73, 100, 102, 128, 132, 189, 203, 238, 273, 332, 337, 344, 363, 387, 394, 486, 491, 493, 509, 562, 579, 620, 677, 708, 736, 739, 744], "q = (1, 0, 0) ≡ (0, 1, 0)": [33, 53, 77, 81, 103, 109, 161, 162, 187, 260, 264, 283, 296, 297, 305, 334, 419, 422, 487, 491, 540, 561, 601, 602, 604, 644, 699, 712, 731, 749], "q = (1, 0, 1/2) ≡ (0, 1, 1/2)": [52, 55, 57, 84, 100, 100, 164, 168, 198, 261, 261, 287, 295, 297, 308, 334, 418, 432, 486, 488, 560, 572, 590, 608, 623, 631, 672, 705, 730, 754], "q = (1/2, 1/2, 1/2)": [58, 62, 64, 82, 112, 137, 151, 153, 175, 255, 262, 269, 298, 312, 313, 334, 417, 419, 479, 492, 534, 566, 581, 612, 627, 647, 677, 710, 739, 744], "q = (1/2, 1/2, 0)": [60, 62, 65, 93, 100, 129, 149, 154, 191, 256, 260, 265, 299, 312, 312, 333, 415, 428, 480, 493, 543, 582, 588, 605, 610, 652, 680, 706, 738, 745]}, "dispersion_cm-1": {"(ζ, 0, 0)": {"ζ = 0": [0, 0, 0, 54, 90, 106, 110, 141, 186, 203, 238, 268, 333, 339, 349, 389, 392, 394, 484, 492, 508, 554, 570, 596, 621, 677, 692, 712, 741, 742], "ζ = 1/2*": [57, 64, 65, 90, 119, 148, 151, 174, 180, 224, 258, 261, 289, 304, 340, 369, 371, 440, 468, 511, 541, 563, 591, 608, 614, 656, 676, 707, 735, 747], "ζ = 1": [33, 53, 77, 81, 103, 109, 161, 162, 187, 260, 264, 283, 296, 297, 305, 334, 419, 422, 487, 491, 540, 561, 601, 602, 604, 644, 699, 712, 731, 749]}, "(0, ζ, 0)": {"ζ = 0": [0, 0, 0, 54, 79, 110, 114, 138, 186, 203, 238, 268, 333, 349, 361, 383, 389, 392, 480, 484, 492, 565, 569, 621, 649, 662, 683, 712, 741, 742], "ζ = 1/3*": [-21, 37, 64, 67, 78, 98, 129, 136, 188, 204, 246, 268, 322, 340, 358, 368, 399, 401, 481, 491, 501, 558, 577, 620, 638, 659, 687, 712, 738, 744], "ζ = 1/2*": [-11, 48, 70, 80, 82, 99, 128, 160, 192, 201, 251, 270, 313, 329, 354, 355, 405, 408, 483, 490, 517, 553, 585, 618, 626, 655, 692, 712, 736, 746], "ζ = 1": [33, 53, 77, 81, 103, 109, 161, 162, 187, 260, 264, 283, 296, 297, 305, 334, 419, 422, 487, 491, 540, 561, 601, 602, 604, 644, 699, 712, 731, 749]}, "(0, 0, ζ)": {"ζ = 0": [0, 0, 0, 54, 81, 106, 110, 166, 186, 203, 238, 268, 334, 339, 349, 363, 389, 392, 482, 484, 492, 508, 570, 570, 621, 677, 712, 735, 741, 742], "ζ = 1/4*": [-16, 29, 64, 70, 74, 103, 109, 158, 187, 203, 238, 270, 333, 338, 346, 363, 388, 393, 485, 488, 491, 508, 566, 574, 621, 677, 710, 735, 740, 743], "ζ = 1/2": [-19, 52, 57, 73, 100, 102, 128, 132, 189, 203, 238, 273, 332, 337, 344, 363, 387, 394, 486, 491, 493, 509, 562, 579, 620, 677, 708, 736, 739, 744]}}, "density_of_states": {"bin_width_cm-1": 40, "percent_of_modes": [1, 10, 8, 6, 6, 2, 7, 6, 6, 4, 4, 3, 5, 4, 5, 6, 5, 4, 7], "percent_imaginary": 0.1}, "mean_frequency_cm-1": null, "zero_point_energy_meV_per_atom": null, "vibrational_entropy_J_per_K_mol_atoms": null, "isochoric_heat_capacity_J_per_K_mol_atoms": null}, "ground_state": {"method": "r²SCAN", "program": "our DFT code", "energy_above_hull_meV_per_atom": 7, "magnetic_order": "none"}, "notes_on_the_results": {"notes": ["There are imaginary modes at 1 of the 6 wavevectors that were calculated. The lowest calculated mode is 19i cm⁻¹ at q = (0, 0, 1/2). It has 63% of its kinetic energy on Ag, 23% on As and 14% on O, and moves the atoms mostly along b. Ag moves furthest. So the crystal would probably distort at 0 K, unless zero-point motion prevents it. Heat can make such a structure stable, which harmonic phonons can't show.", "The optical frequencies at Γ are without the shift of the longitudinal modes, which takes none above the highest.", "The sums over the modes don't count as values, since they need every mode to be real. With every imaginary mode taken as a real one of the same size, the sums over the zone give a mean frequency of 375 cm⁻¹, a zero-point energy of 69.7 meV per atom, and at 298 K an entropy of 20.7 and a heat capacity of 18.5 J/(K·mol of atoms). The lowest gap in the spectrum runs from 445 to 465 cm⁻¹.", "The remaining notes are on the crystal's structure and ground state.", "The crystal lies 7 meV per atom above another structure of this formula, one from the Materials Project in space group R-3."]}, "run_times": {"this_property": ["Our DFT code, r²SCAN single point, 77 runs: from 8 s (10 atoms, 504 k-points) to 45 s (20 atoms, 252 k-points) on 16 vCPUs (AMD EPYC), summing to 33 min.", "Our DFT code, r²SCAN DFPT permittivity and Born charges with their ground state (10 atoms, 192 k-points, 648-point k-mesh for the density and further k-points of its own for the field's response): 1.8 min on 16 vCPUs (AMD EPYC).", "phonopy, phonon spectrum and thermal properties from given force constants (10 atoms): 5 s on 4 vCPUs (AMD EPYC).", "phonopy, phonon density of states from given force constants (10 atoms): 3 s on 4 vCPUs (AMD EPYC).", "phonopy, phonon dispersion from given force constants (10 atoms): 2 s on 4 vCPUs (AMD EPYC).", "Together these used 9.2 vCPU-hours."]}}